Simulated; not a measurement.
{"fragment": "Mo(N(CH3)2)4", "formula": "MoC8H24N4", "face": "tetragonal MoSi₂(110)", "about": "Part of a network of reactions for the thermal atomic layer deposition of MoSi2 on itself. The slab was cut from the crystal at rev-vdW-DF2's lattice (a = 3.215, c = 7.867 Å), and is 6.8 Å thick, with its lowest 50% of atoms held and Mo and Si outermost. In rev-vdW-DF2 its surface energy is 8% above that of the lowest face that was tried, (112), at chemical potentials midway between those of the film's equilibria with its two neighbouring solids. In rev-vdW-DF2's tests of this slab with Cl, CO and an adatom, a finer k-mesh than the energies' moved an energy of adsorption by up to 0.005 eV (0.2%), a wider cell (where the site was the same) by 0.007 eV (0.3%), and more held layers by 0.04 eV (2.1%), where the percentages are of those energies' mean size. The film is taken to be this form of the crystal, though it may grow in another, or be amorphous.", "method": "Plane-wave PAW DFT. rev-vdW-DF2 made the structures and vibrations, from starts that learned potentials proposed, and r²SCAN+rVV10, optB88-vdW and RPBE are single points on those structures. optB88-vdW is close kin to rev-vdW-DF2, so their agreement shows little, and RPBE has no dispersion, so it binds large fragments too weakly. A star marks what is adsorbed. Each fragment is alone in its cell on a clean face, where a film that grows is crowded and rough. Energies are electronic, with no zero-point energy unless they say so. The slab is Mo36Si72, with its lowest 54 atoms held, in a cell of 1.61 nm² by 25 Å, with a dipole correction. Its k-mesh is 2×2 shifted for structures and 3×3 shifted for energies, which are extrapolated from a Gaussian smearing of 0.2 eV. Each energy had a search for lower electronic states. rev-vdW-DF2's also tested for a magnet, and the other methods have spin only where it found one. Free molecules and solids were relaxed in rev-vdW-DF2 too, in cells and meshes of their own, and each method has one cutoff for them and the slab. Atoms count as bonded within 1.22 times the sum of their covalent radii plus 0.1 Å, and hollows of different stacking aren't told apart. Wavenumbers are with the slab held still, so by the reduced mass the stretch of a bond to one of its atoms is too low, by up to about half where that atom is much the lighter.", "search": "The learned potential PET-MAD relaxed 112 starts, which were made by bringing the free molecule down onto the face, and as that could put its centre on the slab, 72 more that were docked. It then tried 96 changes to the lowest. Another learned potential relaxed 144 more starts. DFT relaxed 2 of the proposed structures.", "known_errors": ["Against 9 binding energies of H, O and small molecules on Ru, Rh and Ir, derived from measurements, the mean absolute error was 0.33 eV (29% of the mean size) in rev-vdW-DF2, 0.49 (43%) in r²SCAN+rVV10, 0.33 (29%) in optB88-vdW and 0.29 (25%) in RPBE. In rev-vdW-DF2, all of them were too strong. RPBE's error is mostly that of NH₃ and two alkanes, which it binds too weakly or not at all. In rev-vdW-DF2, 7 differences between them of over 0.2 eV (0.61 on average) were 25% off, and 100% had the right sign. So rev-vdW-DF2 missed our pass mark (0.2 eV and 25%, with differences under 50% off and 85% right in sign). Trends between faces are barely tested. No measured case had a halogen, a precursor or a large ligand, or was on Mo or a compound.", "In all 26 whole reactions that were checked against tabulated enthalpies (of metal halides, carbonyls and RuO₄), all four methods put the way from the gaseous precursor to the film too far uphill, by a mean 1.6 to 1.9 eV a molecule (47% to 57% of the mean size). Their spread doesn't show this error, and how it's shared among the steps is unknown.", "A random 75 early fragments were searched again, about three times as hard and from another seed. In rev-vdW-DF2 that found a state over 0.1 eV lower (3% of a mean formation energy) in 6 of them, by at most 0.8 eV. The larger ones among them had had about 50 to 65 starts on PET-MAD, where later ones have 112."], "adsorption_energy_eV": {"reaction": "Mo(N(CH3)2)4(g) → Mo(N(CH3)2)4*", "rev-vdW-DF2": -4.15, "r²SCAN+rVV10": -4.35, "optB88-vdW": -4.09, "RPBE": -0.61, "range": "3.74 eV, 113% of their mean size (0.26 eV without RPBE)", "signs": "agree"}, "formation_energy_eV": {"reaction": "Mo(solid) + 8 CH4(g) + 4 NH3(g) → Mo(N(CH3)2)4* + 10 H2(g)", "rev-vdW-DF2": 5.05, "r²SCAN+rVV10": 5.88, "optB88-vdW": 4.74, "RPBE": 10.33, "range": "5.59 eV, 86% of their mean size (1.14 eV without RPBE)", "signs": "agree"}, "desorption": {"about": "Whole, by detailed balance with an ideal gas, assuming that every collision sticks with no barrier, on 15 sites a nm². It may react sooner. The adsorbate's atoms vibrate harmonically on a rigid slab, with imaginary modes and those under 50 cm⁻¹ raised to that, which understates the entropy of what is loosely bound.", "°C": [200, 300, 400], "rev-vdW-DF2_zero_point_change_on_adsorbing_eV": 0.12, "free_energy_of_adsorption_at_10_Pa_eV": {"rev-vdW-DF2": [-2.18, -1.77, -1.37], "r²SCAN+rVV10": [-2.38, -1.98, -1.58], "optB88-vdW": [-2.12, -1.71, -1.31]}, "log10_rate_constant_per_s": {"rev-vdW-DF2": [-19.5, -12.0, -6.7], "r²SCAN+rVV10": [-21.7, -13.8, -8.2], "optB88-vdW": [-18.9, -11.4, -6.2], "range": [2.8, 2.4, 2.0]}, "unbound_at_this_structure_or_too_weakly_bound_for_a_rate_in": ["RPBE"]}, "in_rev-vdW-DF2": {"bonded": "Mo to 2 Mo and 2 Si; N to 1 Mo (×2); H to 1 Mo (×2)", "bonds_to_the_slab_Å": {"Mo1–Si(s)": [2.54, 2.54], "Mo1–Mo(s)": [3.09, 3.09], "N6–Mo(s)": [2.23], "N15–Mo(s)": [2.23], "H27–Mo(s)": [2.05], "H36–Mo(s)": [2.05]}, "own_bonds_Å": {"Mo1–N6": 2.29, "C2–N6": 1.47, "N6–C7": 1.47, "Mo1–N15": 2.29, "C11–N15": 1.47, "N15–C16": 1.47, "Mo1–N24": 2.02, "C20–N24": 1.47, "N24–C25": 1.45, "Mo1–N33": 2.02, "C29–N33": 1.47, "N33–C34": 1.45}, "bader_charge_e": -0.53, "bader_charges_e": {"Mo1": 1.33, "C2": 0.32, "N6": -1.07, "C7": 0.31, "C11": 0.31, "N15": -1.07, "C16": 0.32, "C20": 0.3, "N24": -1.02, "C25": 0.29, "C29": 0.3, "N33": -1.02, "C34": 0.29}, "work_function_eV": {"clean": 4.45, "with_it": 3.35}, "d_band_centre_of_the_bonded_atoms_when_clean_eV": -0.11, "largest_move_of_a_slab_atom_Å": 0.18, "wavenumbers_cm-1": "70 80 84 116 120 124 154 157 160 168 171 187 216 225 254 258 266 267 277 287 299 305 306 315 316 342 350 354 382 386 392 425 429 436 445 500 506 523 534 872 881 902 911 967 974 995 996 1045 1058 1064 1064 1077 1081 1096 1096 1101 1107 1112 1116 1174 1175 1176 1182 1307 1309 1370 1370 1380 1386 1394 1396 1401 1404 1405 1407 1408 1424 1424 1429 1432 1438 1444 1447 1453 1465 1481 1487 2588 2594 2860 2862 2866 2868 2870 2872 2880 2882 2902 2903 2906 2907 2910 2911 2919 2922 2973 3001 3012 3012 3024 3025", "poses_and_their_eV_above_it_on_the_structures_mesh": [["Mo to 2 Mo and 2 Si; N to 1 Mo (×2); H to 1 Mo (×2)", 0.0], ["Mo to 2 Mo and 2 Si; N to 1 Mo (×2); H to 1 Mo (×2)", 0.38]], "structure_Å": "Mo1 0.00 0.00 2.16; C2 2.50 1.83 2.95; H3 3.08 2.77 2.82; H4 2.39 1.65 4.03; H5 3.10 1.02 2.52; N6 1.19 1.95 2.29; C7 0.55 3.10 2.94; H8 0.53 2.99 4.04; H9 1.11 4.03 2.71; H10 -0.48 3.24 2.58; C11 -0.54 -3.10 2.94; H12 -1.11 -4.03 2.71; H13 0.48 -3.24 2.58; H14 -0.53 -2.99 4.04; N15 -1.19 -1.95 2.29; C16 -2.50 -1.83 2.95; H17 -3.08 -2.78 2.83; H18 -2.38 -1.65 4.04; H19 -3.11 -1.02 2.52; C20 1.33 -1.11 4.37; H21 0.27 -0.94 4.62; H22 1.95 -0.40 4.95; H23 1.56 -2.14 4.72; N24 1.58 -1.00 2.93; C25 2.87 -1.60 2.65; H26 2.83 -2.70 2.57; H27 3.34 -1.11 1.75; H28 3.61 -1.35 3.44; C29 -1.35 1.13 4.36; H30 -1.58 2.16 4.70; H31 -1.97 0.43 4.95; H32 -0.29 0.96 4.62; N33 -1.58 1.00 2.92; C34 -2.88 1.59 2.64; H35 -2.84 2.69 2.54; H36 -3.34 1.09 1.74; H37 -3.61 1.36 3.43; Si(s) 1.15 -0.69 0.00; Si(s) -1.15 0.68 0.00; Mo(s) -1.15 -1.96 0.06; Mo(s) 1.15 1.95 0.06; Mo(s) 3.40 -1.96 -0.12; Mo(s) -3.40 1.96 -0.12"}, "run_times": ["a search for a fragment's poses with the learned potential PET-MAD (145 atoms): 2,411 s on 16 vCPUs (Intel Xeon).", "relaxations with a learned potential, and not DFT (145 atoms): 32 s on one shared H100.", "rev-vdW-DF2 relaxation of a slab, 3 runs (108 to 145 atoms): 53 to 298 s each on 16 vCPUs (AMD EPYC, Intel Xeon).", "rev-vdW-DF2 single point on a slab, with a search for lower electronic states, 3 runs (108 to 145 atoms): 39 to 999 s each on 16 vCPUs (AMD EPYC, Intel Xeon).", "r²SCAN+rVV10 single point on a slab, with a search for lower electronic states, 2 runs (108 to 145 atoms): 217 to 594 s each on 16 vCPUs (AMD EPYC, Intel Xeon).", "optB88-vdW single point on a slab, with a search for lower electronic states, 2 runs (108 to 145 atoms): 76 to 141 s each on 16 vCPUs (AMD EPYC, Intel Xeon).", "RPBE single point on a slab, with a search for lower electronic states, 2 runs (108 to 145 atoms): 95 to 261 s each on 16 vCPUs (Intel Xeon).", "rev-vdW-DF2 force constants of an adsorbate by finite differences in the DFT code, 7 runs (145 atoms): 479 to 2,493 s each on 16 vCPUs (AMD EPYC, Intel Xeon)."]}